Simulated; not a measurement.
{"formula": "BaSrAuSb", "space_group": "F-43m", "property": "Mössbauer parameters", "of": {"nucleus": "121Sb"}, "method": {"name": "r²SCAN+rVV10", "program": "dft", "known_error": "In our tests its isomer shifts missed 16 measured ones by 0.5 mm/s on average, and its quadrupole couplings missed 83 measured ones of various elements, three of them Sb's, by 10% in the median."}, "notes": ["The parameters are for atoms at rest. Velocities are for the γ ray of 37.13 keV.", "The isomer shift is against InSb, from the density at the nucleus by a straight line that is fitted to the measured shifts of 16 sites. In our tests that line put InSb itself at +0.47 mm/s, and not at zero. How well it ranks similar crystals hasn't been tested.", "The values leave out spin–orbit coupling.", "The remaining notes are on the crystal's structure and ground state.", "Without spin–orbit coupling, a narrow gap in r²SCAN+rVV10 of a compound of Sb, Te, Hg or Tl can be too wide as well as too narrow."], "structure": {"cell": {"a": 8.028}, "sites": [["Ba", "4a", 0, 0, 0], ["Sr", "4b", 0.5, 0.5, 0.5], ["Au", "4c", 0.25, 0.25, 0.25], ["Sb", "4d", 0.75, 0.75, 0.75]], "relaxed_in": "r²SCAN+rVV10", "starting_structure": "a calculated one from the Alexandria database"}, "values": {"sites": {"Sb": {"isomer_shift_mm_per_s": 0.84, "quadrupole_coupling_mm_per_s": 0}}}, "ground_state": {"method": "r²SCAN+rVV10", "program": "dft", "energy_above_hull_meV_per_atom": 29, "magnetic_order": "none"}, "notes_on_the_results": {"notes": ["By Löwdin's projections, Sb's valence shell holds 1.50 s and 3.91 p electrons. These counts move charge from anions to cations, so they compare only between sites with like neighbours, and to about 0.03 electron. In a few test crystals an s electron was worth about −19 mm/s of shift, and a p electron +1."]}, "run_times": {"this_property": ["r²SCAN+rVV10 single point with electric field gradients (4 atoms, 7×7×7 k-mesh): 7 s on 4 vCPUs (AMD EPYC).", "r²SCAN+rVV10 single point (4 atoms, 7×7×7 k-mesh): 8 s on 4 vCPUs (AMD EPYC).", "Together these used 60 vCPU-seconds."]}}